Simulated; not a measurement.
{"formula": "BaInSn2", "space_group": "Pnma", "property": "orbital make-up of the electronic states", "method": {"name": "r²SCAN, with Löwdin's projections of the states", "program": "our DFT code", "known_error": "In our tests on 61 crystals, our DFT code and VASP agreed within 0.05 eV on a centre and 1 point on a share nine times in ten, but another choice of orbitals often changes a share by 10 to 60% of itself, and typically moves a centre by 0.1 eV, or by 0.3 for an early metal's d and 0.7 for a metal's p."}, "notes": ["Our DFT code projects the states on free atoms' orbitals, made orthogonal by Löwdin's method, and our own script averages over energy, so counts and shares are approximate.", "A shell's centre is the mean energy of the middle 80% of its filled states, over all its element's atoms, and its marks are the means around their 10% and 90% points. Its count includes its share of the bonds, so a formally empty shell has one too.", "Energies are from the Fermi level, and states are counted down to −17 eV. A shell may have gaps between its marks, so its centre is a mean and needn't be a level. Weight in a distant band can pull a mark far out, and the centre too.", "Densities of states are of both spins, and are converged to about 5%, except beside narrow peaks and in dips. Those at the Fermi level are averaged over about 0.1 eV, so beside a steep edge they take in its tail.", "The rest of the states lies in shells that aren't named, such as most elements' outer s, or in no orbital, as between the atoms. Most metals' empty p shells aren't projected on, so their neighbours' counts and shares take in part of that weight.", "The empty d shell of Ba is projected on for the shares, and not for the counts.", "The d shell of Ba is wide enough to take in part of the neighbours' states, so its weight at the Fermi level can be too high.", "These states are calculated without spin–orbit coupling, which would split Ba 5p, In 5p and Sn 5p.", "The remaining notes are on the crystal's structure and ground state.", "r²SCAN puts grey tin, the reference for Sn, about 0.1 eV per atom too far below white tin, the metal (against the real difference in Mehl et al., arXiv:2010.07168). So a metal's formation energy can be about 0.1 eV too high for each Sn atom, as our fit to measured intermetallics also finds, with a wide scatter. That changes its energy above the hull only where elemental Sn is a competing phase."], "structure": {"cell": {"a": 7.834, "b": 5.378, "c": 12.683}, "sites": [["Ba", "4c", 0.1465, 0.25, 0.1468], ["In", "4c", 0.1502, 0.25, 0.4244], ["Sn", "4c", 0.0353, 0.25, 0.6487], ["Sn", "4c", 0.1641, 0.25, 0.8646]], "relaxed_in": "r²SCAN", "starting_structure": "a calculated one from the Alexandria database"}, "values": {"filled_shells": {"Ba 5p": {"electrons_per_atom": 6.0, "centre_eV": -14.39, "lower_mark_eV": -14.5, "upper_mark_eV": -14.2}, "In 5s": {"electrons_per_atom": 1.4, "centre_eV": -5.06, "lower_mark_eV": -8.6, "upper_mark_eV": -1.1}, "In 5p": {"electrons_per_atom": 2.0, "centre_eV": -3.18, "lower_mark_eV": -8.9, "upper_mark_eV": -0.7}, "Sn 5s": {"electrons_per_atom": 1.5, "centre_eV": -7.49, "lower_mark_eV": -9.7, "upper_mark_eV": -3.5}, "Sn 5p": {"electrons_per_atom": 2.9, "centre_eV": -2.83, "lower_mark_eV": -7.1, "upper_mark_eV": -0.9}}, "states_at_the_fermi_level_per_eV_per_atom": 0.35, "mean_states_per_eV_per_atom_in_ranges_from_the_fermi_level": {"−1.5 to 0 eV": 0.38, "−0.3 to 0 eV": 0.37, "0 to 0.3 eV": 0.48, "0 to 1.5 eV": 0.54}, "shares_at_the_fermi_level_percent": {"Sn 5p": 38, "Ba 5d": 22, "In 5p": 15, "In 5s": 11, "Sn 5s": 10, "the rest": 4}, "states_at_the_fermi_level_per_eV_per_atom_of_its_element": {"Ba 5d": 0.31, "In 5s": 0.15, "In 5p": 0.21, "Sn 5s": 0.069, "Sn 5p": 0.26}}, "ground_state": {"method": "r²SCAN", "program": "our DFT code", "energy_above_hull_meV_per_atom": 57, "magnetic_order": "none"}, "notes_on_the_results": {"notes": ["Within 1.5 eV of the Fermi level the density of states, per eV and atom and averaged over about 0.1 eV, is highest (0.63) at −1.35 eV. Within 1.5 eV of the Fermi level it is lowest (0.21) at −0.45 eV."]}, "run_times": {"this_property": ["Our DFT code, r²SCAN single point with density of states, 2 runs (16 atoms, 105 k-points, 648-point k-mesh for the density of states): 64 to 91 s each on 16 vCPUs (AMD EPYC).", "Of these, the runs added for the analysis of the shells (methods run: r²SCAN) used 24 vCPU-minutes.", "Of these, the runs added for the analysis of the Fermi level (methods run: r²SCAN) used 17 vCPU-minutes.", "A calculation may also rest on runs that weren't added for it."]}}